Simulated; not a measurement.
{"formula": "C4H8AgN3S", "space_group": "P2_1/m", "property": "band gap", "method": {"name": "HSE06, without phonons or spin–orbit coupling, but for the values that name the coupling", "program": "dft", "known_error": "In our tests on crystals other than halides to which it gave 4 to 6 eV, HSE06 missed 14 measured band gaps by 0.4 eV on average, nearly always too narrow, and 28 edges of absorption by as much, either way."}, "notes": ["HSE06's band edges were sought on its k-mesh, at points where the ground state's bands lie at or near their edges, and where its own levels pointed to a narrower gap. So a place that symmetry doesn't fix is usually taken from those bands, and is only rough.", "Coordinates of k are in the reciprocal axes of the conventional cell."], "structure": {"cell": {"a": 6.942, "b": 14.713, "c": 7.06, "beta": 88.99}, "sites": [["Ag", "2e", 0.1018, 0.25, 0.4536], ["Ag", "2e", 0.379, 0.25, 0.128], ["C", "2e", 0.3017, 0.25, 0.6651], ["C", "2e", 0.8411, 0.25, 0.3166], ["C", "4f", 0.1932, 0.6082, 0.1703], ["C", "4f", 0.2574, 0.008, 0.6846], ["C", "4f", 0.4074, 0.0227, 0.226], ["N", "2e", 0.4157, 0.25, 0.7847], ["N", "2e", 0.6973, 0.25, 0.2338], ["N", "4f", 0.3755, 0.5666, 0.2168], ["N", "4f", 0.4189, 0.5513, 0.7227], ["H", "4f", 0.0966, 0.6118, 0.2944], ["H", "4f", 0.1221, 0.5702, 0.0591], ["H", "4f", 0.1346, 0.5345, 0.6495], ["H", "4f", 0.2229, 0.6767, 0.1205], ["H", "4f", 0.2189, 0.0487, 0.8093], ["H", "4f", 0.2888, 0.0537, 0.5658], ["H", "4f", 0.3956, 0.6192, 0.7254], ["H", "4f", 0.485, 0.6103, 0.2423], ["S", "4f", 0.2263, 0.0988, 0.1779]], "relaxed_in": "r²SCAN+rVV10", "starting_structure": "a measured one from the Crystallography Open Database"}, "values": {"band_gap_eV": 4.74, "gap_type": "indirect", "valence_top_at": "Γ", "conduction_bottom_at": "zone-boundary point k = (0, 0.5, 0.5)", "least_direct_gap_eV": 4.77, "least_direct_gap_at": "near k = (0.13, 0, −0.23)", "band_gap_with_spin_orbit_eV": 4.71}, "ground_state": {"method": "r²SCAN+rVV10", "program": "dft", "energy_above_hull_meV_per_atom": 180, "band_gap_eV": 3.82, "magnetic_order": "none"}, "notes_on_the_results": {"notes": ["The gap with spin–orbit coupling is HSE06's, less the 0.03 eV that the coupling takes from the gap in r²SCAN on this structure.", "The remaining notes are on the crystal's structure and ground state.", "Its volume ends 7% smaller than in the measured structure from which it began. The calculation leaves out thermal and zero-point expansion."]}, "run_times": {"this_property": ["HSE06 single point with band energies (68 atoms, 8 k-points, bands at 6 k-points): 29 s on 32 vCPUs (AMD EPYC).", "r²SCAN single point, 2 runs (68 atoms): 11 s (16 k-points) and 13 s (60 k-points) on 16 vCPUs (AMD EPYC).", "r²SCAN single point with band energies, 3 runs (68 atoms, 16 k-points): from 16 s (bands at 20 k-points) to 29 s (bands at 45 k-points) on 16 vCPUs (AMD EPYC), summing to 66 s.", "r²SCAN+SOC single point with band energies (68 atoms, 16 k-points, with a search for the band edges over many further k-points): 41 s on 16 vCPUs (AMD EPYC).", "Together these used 50 vCPU-minutes.", "Of these, the runs added for a study of the band edges with spin–orbit coupling (methods run: r²SCAN, r²SCAN+SOC) used 35 vCPU-minutes.", "A calculation may also rest on runs that weren't added for it."]}}